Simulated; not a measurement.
{"formula": "HfTiPd2Sn2", "space_group": "Pm", "property": "spin–orbit splittings at the band edges", "method": {"name": "r²SCAN with spin–orbit coupling", "program": "dft", "known_error": "In our tests on 11 semiconductors with no atom heavier than tellurium, r²SCAN's split-off energies were typically 5% under the measured ones (in Carrier and Wei, arXiv:cond-mat/0403409), while its gaps are usually too narrow, and its spin splittings have had only one test against measurement (Sakano et al., arXiv:1205.3005)."}, "notes": ["The bands, and so the gap, were made self-consistent with spin–orbit coupling, with no atom moved.", "Coordinates of k are in the reciprocal axes of the conventional cell.", "The remaining notes are on the crystal's structure and ground state.", "In an intermetallic compound, boride, carbide or silicide of a transition metal, the gap in r²SCAN can be too wide as well as too narrow."], "values": {"r²SCAN_gap_without_the_coupling_eV": 0.52, "r²SCAN_gap_with_the_coupling_eV": 0.49, "valence_top_at": "near k = (0, 0.02, 0.04)", "conduction_bottom_at": "zone-boundary point k = (0, 0.5, 0.5)", "valence_split_off_energy_eV": 0.059, "valence_spin_splitting_meV": 8, "conduction_spin_splitting_meV": 0, "conduction_spin_splitting_coefficient_α_eV_Å": 0.09}, "structure": {"cell": {"a": 8.839, "b": 4.422, "c": 13.256, "beta": 109.47}, "sites": [["Hf", "1a", 0, 0, 0], ["Hf", "1a", 0.2501, 0, 0.4982], ["Hf", "1a", 0.501, 0, 0], ["Hf", "1b", 0.1241, 0.5, 0.748], ["Ti", "1a", 0.7483, 0, 0.4971], ["Ti", "1b", 0.3759, 0.5, 0.2499], ["Ti", "1b", 0.6243, 0.5, 0.7471], ["Ti", "1b", 0.8748, 0.5, 0.25], ["Pd", "1a", 0.1864, 0, 0.8739], ["Pd", "1a", 0.4391, 0, 0.3722], ["Pd", "1a", 0.6873, 0, 0.8714], ["Pd", "1a", 0.9342, 0, 0.373], ["Pd", "1b", 0.0632, 0.5, 0.1283], ["Pd", "1b", 0.3157, 0.5, 0.6237], ["Pd", "1b", 0.5658, 0.5, 0.1279], ["Pd", "1b", 0.8083, 0.5, 0.6211], ["Sn", "1a", 0.1255, 0, 0.2506], ["Sn", "1a", 0.3783, 0, 0.7488], ["Sn", "1a", 0.6261, 0, 0.2508], ["Sn", "1a", 0.8693, 0, 0.7449], ["Sn", "1b", 0.2517, 0.5, 0.0028], ["Sn", "1b", 0.5021, 0.5, 0.4963], ["Sn", "1b", 0.7501, 0.5, 0.9988], ["Sn", "1b", 0.9952, 0.5, 0.4968]], "relaxed_in": "r²SCAN", "starting_structure": "a calculated one from the Open Quantum Materials Database"}, "ground_state": {"method": "r²SCAN", "program": "dft", "energy_above_hull_meV_per_atom": 6, "magnetic_order": "none"}, "notes_on_the_results": {"notes": ["Without the coupling, the valence edge at Γ has three levels within 5.0 meV. With it, the second pair of levels there lies 2.7 meV lower than the first, and the third 60 meV lower. That fits one threefold level which the crystal field has split, with a split-off energy of 59 meV, though the levels' orbitals weren't examined.", "Without the coupling, the conduction edge isn't a threefold level that lies clear of the other bands, so it gets no split-off energy.", "Spins at the valence edge: the band's two branches lie 7.5 meV apart. The edge lies 0.036 Å⁻¹ from Γ, where time reversal makes them meet, and 1.2 meV higher than the band there. At Γ the level is fourfold, or nearly, so no one linear coefficient describes it. In the directions that were tried, a step of 0.004 Å⁻¹ parts the two levels nearest the gap as an α of up to 0.10 eV Å would, which doesn't count.", "Spins at the conduction edge: the band's two branches lie within 1 meV of each other. Near the zone-boundary point k = (0, 0.5, 0.5) they part by 2αk, with a linear coefficient α of 0.09 eV Å across [1 0 3] and next to nothing along it. The two branches carry next to no spin. What they have is about 8% of a full spin, and its share on one axis, 51%, doesn't count."]}, "run_times": {"this_property": ["r²SCAN+SOC single point with band energies (24 atoms, 36 k-points, with a search for the band edges over many further k-points): 5.4 min on 16 vCPUs (AMD EPYC)."]}}